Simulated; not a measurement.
{"formula": "Ba4PtTi2O10", "space_group": "Cmce", "property": "Raman spectrum", "method": {"name": "harmonic modes at Γ, from force constants, Born charges and Raman tensors by perturbation theory in r²SCAN, with Placzek's formula for a powder's areas at 532 nm and 300 K, off resonance", "program": "The DFT code, with our own scripts for the modes, their symmetries and their areas", "known_error": "In our tests on 40 insulators, half of 110 measured Raman lines were met within 1.4%, and nine in ten within 7%; the line of largest area was the one that is measured strongest in 8 of 10 crystals (whose spectra we took from memory), and no efficiency was set against a measured one."}, "notes": ["Strongest means of largest area. Widths aren't calculated, and a narrow line may stand taller.", "Only a few kinds of bond are examined in naming a mode's motion, so it may also stretch others.", "The values leave out spin–orbit coupling.", "The remaining notes are on the crystal's structure and ground state.", "In our tests on compounds of Rh, Ir, Pd, Pt or Au with oxygen or a halogen, the gap in r²SCAN was typically 30 to 50% narrower than HSE06's, which may itself be too wide.", "With spin–orbit coupling a gap in r²SCAN is usually too narrow, so it needn't be nearer the real one than the gap without."], "caution": "Some of these results are doubtful; see the notes after them.", "structure": {"cell": {"a": 5.786, "b": 13.403, "c": 13.134}, "sites": [["Ba", "8f", 0, 0.0306, 0.3593], ["Ba", "8f", 0, 0.2346, 0.1049], ["Pt", "4a", 0, 0, 0], ["Ti", "8f", 0, 0.1368, 0.8444], ["O", "8e", 0.25, 0.3767, 0.25], ["O", "8f", 0, 0.0352, 0.151], ["O", "8f", 0, 0.2302, 0.351], ["O", "16g", 0.2251, 0.1095, 0.9615]], "relaxed_in": "r²SCAN", "starting_structure": "a calculated one from the Materials Project"}, "values": {"lines_allowed_by_symmetry": 48, "strongest_line_cm-1": 724, "strongest_line_percent_of_area": 27, "strongest_line_efficiency_1e-9_per_cm_per_sr": 390, "total_efficiency_1e-9_per_cm_per_sr": 1500, "lines": [{"frequency_cm-1": 58, "symmetry": "Ag", "area_percent_of_strongest": 3, "kinetic_energy_and_motion": "Ba 86%"}, {"frequency_cm-1": 59, "symmetry": "B1g", "area_percent_of_strongest": "<1", "kinetic_energy_and_motion": "Ba 63%, O 21%, Ti 16%"}, {"frequency_cm-1": 69, "symmetry": "Ag", "area_percent_of_strongest": 9, "kinetic_energy_and_motion": "Ba 82%"}, {"frequency_cm-1": 78, "symmetry": "B3g", "area_percent_of_strongest": 3, "kinetic_energy_and_motion": "Ba 96%"}, {"frequency_cm-1": 87, "symmetry": "B3g", "area_percent_of_strongest": "<1", "kinetic_energy_and_motion": "Ba 97%"}, {"frequency_cm-1": 93, "symmetry": "B2g", "area_percent_of_strongest": "<1", "kinetic_energy_and_motion": "Ba 98%"}, {"frequency_cm-1": 103, "symmetry": "B1g", "area_percent_of_strongest": 19, "kinetic_energy_and_motion": "Ba 97%"}, {"frequency_cm-1": 105, "symmetry": "B3g", "area_percent_of_strongest": 19, "kinetic_energy_and_motion": "Ba 95%"}, {"frequency_cm-1": 107, "symmetry": "Ag", "area_percent_of_strongest": 6, "kinetic_energy_and_motion": "Ba 98%"}, {"frequency_cm-1": 109, "symmetry": "B2g", "area_percent_of_strongest": 4, "kinetic_energy_and_motion": "Ba 83%, O 17%"}, {"frequency_cm-1": 117, "symmetry": "B3g", "area_percent_of_strongest": "<1", "kinetic_energy_and_motion": "Ba 95%"}, {"frequency_cm-1": 118, "symmetry": "B1g", "area_percent_of_strongest": 2, "kinetic_energy_and_motion": "O 58%, Ba 32%"}, {"frequency_cm-1": 124, "symmetry": "Ag", "area_percent_of_strongest": 5, "kinetic_energy_and_motion": "Ba 75%, O 22%"}, {"frequency_cm-1": 148, "symmetry": "B2g", "area_percent_of_strongest": "<1", "kinetic_energy_and_motion": "O 79%, Ba 17%"}, {"frequency_cm-1": 152, "symmetry": "Ag", "area_percent_of_strongest": 9, "kinetic_energy_and_motion": "O 46%, Ba 46%"}, {"frequency_cm-1": 165, "symmetry": "B1g", "area_percent_of_strongest": 4, "kinetic_energy_and_motion": "O 91%"}, {"frequency_cm-1": 166, "symmetry": "B3g", "area_percent_of_strongest": "<1", "kinetic_energy_and_motion": "O 52%, Ti 38%"}, {"frequency_cm-1": 202, "symmetry": "B3g", "area_percent_of_strongest": 3, "kinetic_energy_and_motion": "O 84%"}, {"frequency_cm-1": 204, "symmetry": "Ag", "area_percent_of_strongest": 8, "kinetic_energy_and_motion": "O 60%, Ti 32%"}, {"frequency_cm-1": 210, "symmetry": "B2g", "area_percent_of_strongest": "<1", "kinetic_energy_and_motion": "O 97%"}, {"frequency_cm-1": 212, "symmetry": "B1g", "area_percent_of_strongest": 3, "kinetic_energy_and_motion": "O 100%"}, {"frequency_cm-1": 233, "symmetry": "B3g", "area_percent_of_strongest": 4, "kinetic_energy_and_motion": "O 49%, Ti 48%"}, {"frequency_cm-1": 243, "symmetry": "B2g", "area_percent_of_strongest": 15, "kinetic_energy_and_motion": "O 98%"}, {"frequency_cm-1": 244, "symmetry": "Ag", "area_percent_of_strongest": 6, "kinetic_energy_and_motion": "O 83%, Ti 15%"}, {"frequency_cm-1": 263, "symmetry": "B1g", "area_percent_of_strongest": "<1", "kinetic_energy_and_motion": "O 99%"}, {"frequency_cm-1": 286, "symmetry": "B3g", "area_percent_of_strongest": 1, "kinetic_energy_and_motion": "O 78%, Ti 21%"}, {"frequency_cm-1": 287, "symmetry": "B1g", "area_percent_of_strongest": 13, "kinetic_energy_and_motion": "Ti 64%, O 32%"}, {"frequency_cm-1": 317, "symmetry": "Ag", "area_percent_of_strongest": 9, "kinetic_energy_and_motion": "O 69%, Ti 30%"}, {"frequency_cm-1": 328, "symmetry": "B2g", "area_percent_of_strongest": "<1", "kinetic_energy_and_motion": "O 100%"}, {"frequency_cm-1": 362, "symmetry": "B1g", "area_percent_of_strongest": 7, "kinetic_energy_and_motion": "O 100%; stretches Ti–O"}, {"frequency_cm-1": 376, "symmetry": "B3g", "area_percent_of_strongest": 1, "kinetic_energy_and_motion": "O 98%"}, {"frequency_cm-1": 377, "symmetry": "B2g", "area_percent_of_strongest": "<1", "kinetic_energy_and_motion": "O 100%"}, {"frequency_cm-1": 384, "symmetry": "Ag", "area_percent_of_strongest": 2, "kinetic_energy_and_motion": "O 82%, Ti 17%"}, {"frequency_cm-1": 400, "symmetry": "B3g", "area_percent_of_strongest": "<1", "kinetic_energy_and_motion": "O 86%"}, {"frequency_cm-1": 420, "symmetry": "B2g", "area_percent_of_strongest": 1, "kinetic_energy_and_motion": "Ti 89%; stretches Ti–O"}, {"frequency_cm-1": 433, "symmetry": "Ag", "area_percent_of_strongest": 2, "kinetic_energy_and_motion": "O 67%, Ti 33%"}, {"frequency_cm-1": 472, "symmetry": "B3g", "area_percent_of_strongest": 10, "kinetic_energy_and_motion": "O 74%, Ti 25%; stretches Ti–O"}, {"frequency_cm-1": 502, "symmetry": "Ag", "area_percent_of_strongest": 7, "kinetic_energy_and_motion": "O 66%, Ti 33%; stretches Ti–O"}, {"frequency_cm-1": 543, "symmetry": "B1g", "area_percent_of_strongest": 17, "kinetic_energy_and_motion": "O 98%; stretches Ti–O"}, {"frequency_cm-1": 564, "symmetry": "Ag", "area_percent_of_strongest": 30, "kinetic_energy_and_motion": "O 99%"}, {"frequency_cm-1": 570, "symmetry": "B2g", "area_percent_of_strongest": 6, "kinetic_energy_and_motion": "O 100%"}, {"frequency_cm-1": 573, "symmetry": "B3g", "area_percent_of_strongest": 5, "kinetic_energy_and_motion": "O 96%"}, {"frequency_cm-1": 575, "symmetry": "B1g", "area_percent_of_strongest": 15, "kinetic_energy_and_motion": "O 100%"}, {"frequency_cm-1": 603, "symmetry": "Ag", "area_percent_of_strongest": 15, "kinetic_energy_and_motion": "O 99%"}, {"frequency_cm-1": 605, "symmetry": "B3g", "area_percent_of_strongest": "<1", "kinetic_energy_and_motion": "O 100%"}, {"frequency_cm-1": 676, "symmetry": "B3g", "area_percent_of_strongest": 1, "kinetic_energy_and_motion": "O 77%, Ti 23%; stretches Ti–O"}, {"frequency_cm-1": 724, "symmetry": "Ag", "area_percent_of_strongest": 100, "kinetic_energy_and_motion": "O 82%, Ti 18%; stretches Ti–O"}, {"frequency_cm-1": 804, "symmetry": "B3g", "area_percent_of_strongest": 3, "kinetic_energy_and_motion": "O 94%; stretches Ti–O"}], "optical_modes_by_where_symmetry_allows_them": {"Raman": "14Ag + 10B1g + 9B2g + 15B3g", "infrared": "16B1u + 15B2u + 10B3u", "neither Raman nor infrared": "10Au"}, "mean_electronic_permittivity": 4.6}, "ground_state": {"method": "r²SCAN", "program": "dft", "energy_above_hull_meV_per_atom": 0, "magnetic_order": "none"}, "notes_on_the_results": {"notes": ["In the vibration at 724 cm⁻¹, with the largest move of an atom taken as 0.1 Å, the first-order changes of length include −0.01 to +0.13 Å for Ti–O (1.78 to 2.05 Å long, and changing most at 1.78) and −0.10 to 0.00 Å for Ba–O (2.68 to 3.06 Å long, and changing most at 2.68).", "For the three strongest lines, the sites with at least 15% of the kinetic energy are: O3 (75%) and Ti (18%) in the Ag line at 724 cm⁻¹; O2 (91%) in the Ag line at 564 cm⁻¹; Ba2 (64%) and Ba1 (33%) in the B1g line at 103 cm⁻¹. An element's sites are numbered in the structure's order.", "With a least direct gap of only 2.43 eV in r²SCAN, the Raman strengths are rough, and in our test a gap of 1.2 eV gave ZnO the wrong strongest line. They grow fast as a gap narrows, so any error in the gap shows in them, and a laser of 2.33 eV that is near the real gap, or above it, gives other strengths, by resonance.", "A separate calculation of its harmonic spectrum, by frozen waves, found no imaginary mode at its own wavevectors.", "The remaining notes are on the crystal's structure and ground state.", "The ground state's band edges weren't searched for again with spin–orbit coupling, so its gap with that may be too wide."]}, "run_times": {"this_property": ["r²SCAN DFPT Γ-point phonons, permittivity and Born charges with their ground state (34 atoms, 30 k-points, further k-points of its own for the field's response): 3.3 min on 16 vCPUs (AMD EPYC).", "r²SCAN DFPT Raman tensors and χ⁽²⁾ with their ground state (34 atoms, 32 k-points, further k-points of its own for the field's response): 4.1 min on 16 vCPUs (AMD EPYC).", "Together these used 2.0 vCPU-hours."]}}